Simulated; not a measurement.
{"formula": "Rb2NiOsO6", "space_group": "P-3m1", "property": "magnetic ground state among collinear orders", "method": {"name": "r²SCAN+U (U = 2.4 eV on Ni)", "program": "dft", "known_error": "On oxides and halides with a U in our tests, it told rightly whether a magnet has a net moment or is an antiferromagnet in 158 of 184, missed measured ordered moments by 0.3 μB on average, and gave an order to 10 of 11 that really have none. Its competing phases and elements may have used any of our builds. Put on one zero, their energies agreed within 0.13 meV per atom in nine of ten, but about one magnetic run in fifty ended in another state."}, "notes": ["The moments are spins alone, and a site's is that within a sphere whose radius is about 0.4 of its atom's shortest bond.", "The values with spin–orbit coupling rest on a further run, with no atom moved and the spins started along c. All the others leave it out.", "In our tests on oxides of divalent Mn or Ni, the gap in r²SCAN with a U was mostly too narrow, by up to 1.8 eV."], "caution": "Some of these results are doubtful; see the notes after them.", "structure": {"cell": {"a": 6.053, "c": 5.038}, "sites": [["Rb", "2d", "1/3", "2/3", 0.2334], ["Ni", "1a", 0, 0, 0], ["Os", "1b", 0, 0, 0.5], ["O", "6i", 0.1418, 0.8582, 0.7225]], "relaxed_in": "r²SCAN+U (U = 2.4 eV on Ni)", "starting_structure": "a calculated one from the Alexandria database"}, "values": {"magnetic_order": "antiferromagnetic", "kind_of_order_is_decided_in_this_method": false, "net_moment_μB_per_formula_unit": 0.0, "site_moments_μB": {"Ni": [1.57, -1.57], "O": [0.06, -0.06]}, "with_spin_orbit": {"sizes_of_spin_moments_μB": {"Ni": 1.57}}, "without_it_on_the_same_k_points": {"sizes_of_spin_moments_μB": {"Ni": 1.57}}, "list_of_orders": [{"order": "the ground state's order (spins opposed in none of the Ni–Ni pairs at 5.04 Å and 2/3 at 6.05 Å)", "energy_meV_per_magnetic_atom": -0.5}, {"order": "spins opposed in none of the Ni–Ni pairs at 5.04 Å and 1/3 at 6.05 Å", "energy_meV_per_magnetic_atom": -0.2}, {"order": "parallel spins", "energy_meV_per_magnetic_atom": 0}, {"order": "spins opposed in half of the Ni–Ni pairs at 5.04 Å and 2/3 at 6.05 Å", "energy_meV_per_magnetic_atom": 6.4}, {"order": "spins opposed in all of the Ni–Ni pairs at 5.04 Å and 2/3 at 6.05 Å", "energy_meV_per_magnetic_atom": 13.4}]}, "ground_state": {"method": "r²SCAN+U", "program": "dft", "energy_above_hull_meV_per_atom": 158}, "notes_on_the_results": {"notes": ["By their coarse meshes of k-points, the list's energies can be several meV off.", "The magnetic order is undecided, since the lowest states are too close to rank with confidence. One of them has a net moment of 2.0 μB per formula unit, and the values are for another. Spins are parallel out to 5.04 Å, and opposed in 2/3 of the Ni–Ni pairs at 6.05 Å and in 2/3 at 7.87 Å. The spins form alternating (100) layers, 5.2 Å apart.", "This is the lowest state found from seven collinear starts. The list's distances and energies, per Ni, are from rougher runs with fewer k-points, on the structure relaxed from parallel spins. With the full k-points, and relaxed only where that promised a gain, this state lies 0.5 meV per Ni below parallel spins. Relaxing this order promised next to no gain, so its structure is the one to which the parallel start relaxed. The list leaves out further states, from +13.9 up."]}}